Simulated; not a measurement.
{"formula": "CaTeO4", "space_group": "Pbcn", "property": "band gap under pressure", "method": {"name": "r²SCAN, from cells of slightly less and more volume with the shape and atoms relaxed, at 0 K", "program": "dft", "known_error": "In our tests of r²SCAN on nine mostly stiff crystals without moments, the gap's dE/d ln V was on average 1.0 eV from the measured one and its dE/dP 7 meV per GPa, though a soft crystal's error per GPa can be many times that."}, "notes": ["The slopes leave out spin–orbit coupling, which can change them.", "The remaining notes are on the crystal's structure and ground state.", "The gap in r²SCAN is typically 20 to 30% too narrow, by our tests."], "caution": "The crystal's structure or ground state is in some doubt; see the notes after the results.", "structure": {"cell": {"a": 5.233, "b": 12.689, "c": 5.005}, "sites": [["Ca", "4c", 0, 0.1697, 0.25], ["Te", "4c", 0, 0.4278, 0.25], ["O", "8d", 0.2021, 0.4559, 0.572], ["O", "8d", 0.2198, 0.327, 0.1159]], "relaxed_in": "r²SCAN", "starting_structure": "a calculated one from the Materials Project"}, "values": {"gap_slope_with_pressure_meV_per_GPa": 38.8, "gap_slope_with_log_volume_eV": -3.57, "least_direct_gap_slope_with_log_volume_eV": -3.57, "hydrostatic_bulk_modulus_GPa": 91.9}, "ground_state": {"method": "r²SCAN", "program": "dft", "energy_above_hull_meV_per_atom": 0, "band_gap_eV": 3.22, "band_gap_with_spin_orbit_eV": 3.22, "magnetic_order": "none"}, "notes_on_the_results": {"notes": ["With 2% less and more volume (steps of 0.02 in ln V), and the shape and atoms relaxed, the pressure changes by +1.93 and −1.75 GPa, which is a bulk modulus of 91.9 GPa. Each 1% of volume changes a by 0.56%, b by 0.24% and c by 0.20%.", "The r²SCAN gap changes by +72 meV when squeezed and by −70 meV when stretched, so dE/d ln V is −3.57 eV and dE/dP is 38.8 meV per GPa.", "The gap stays direct, so the least direct gap has nearly the same slope.", "The remaining notes are on the crystal's structure and ground state.", "Learned potentials relaxed some other structures of this formula and put them higher, and DFT didn't calculate them, so one may still be lower."]}, "run_times": {"this_property": ["r²SCAN relaxation in a fixed cell, 6 runs (24 atoms, 120 k-points): from 15 s (3 steps) to 27 s (5 steps) on 16 vCPUs (AMD EPYC), summing to 2.1 min.", "r²SCAN single point with band energies, 3 runs (24 atoms, 32 k-points, bands at 33 k-points): 10 to 11 s each on 16 vCPUs (AMD EPYC), summing to 31 s.", "Together these used 42 vCPU-minutes."]}}